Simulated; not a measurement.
{"formula": "ZrMo4", "space_group": "I4/m", "property": "plasma frequency and Fermi velocity", "method": {"name": "r²SCAN", "program": "The DFT code and BoltzTraP2 26.3.1", "known_error": "In our tests on 28 metals, its plasma frequencies missed the measured ones by 13% in the median and were mostly too high, most of all in the magnets Fe and FeSn, at 1.7 and 2.6 times the measured."}, "notes": ["BoltzTraP2 interpolated the bands from 860 irreducible k-points. The sums over the Fermi surface are at 300 K, without spin–orbit coupling. The plasma frequency is Drude's, unscreened. All electrons are taken to have one mean free path λ, which isn't calculated. Correlations that make electrons heavier are left out."], "values": {"plasma_frequency_eV": 6.4, "rms_fermi_velocity_1e5_m_per_s": 7.02, "resistivity_times_mean_free_path_1e-16_ohm_m2": 8.86, "lowest_plasma_frequency_eV": 6.11, "highest_plasma_frequency_eV": 6.95, "resistivity_times_mean_free_path_along_best_axis_1e-16_ohm_m2": 7.53, "resistivity_times_mean_free_path_along_worst_axis_1e-16_ohm_m2": 9.71}, "structure": {"cell": {"a": 7.224, "c": 3.194}, "sites": [["Zr", "2a", 0, 0, 0], ["Mo", "8h", 0.1906, 0.3976, 0]], "relaxed_in": "r²SCAN", "starting_structure": "a calculated one from the Alexandria database"}, "ground_state": {"method": "r²SCAN", "program": "dft", "energy_above_hull_meV_per_atom": 72, "magnetic_order": "none"}, "notes_on_the_results": {"notes": ["The plasma frequency is 6.11 eV in the ab plane and 6.95 along c, with a root mean square of 6.40. On their own k-mesh, these sums have 0.53 states per eV and atom at the Fermi level.", "The resistivity times λ is 9.71 × 10⁻¹⁶ Ω m² in the ab plane and 7.53 along c, with a harmonic mean of 8.86."]}, "run_times": {"this_property": ["r²SCAN single point with band energies, 4 runs (5 atoms, 648 k-points): from 11 s (bands at 143 k-points) to 18 s (bands at 320 k-points) on 4 vCPUs (AMD EPYC), summing to 57 s.", "r²SCAN single point with band energies (5 atoms, 648 k-points, bands at 860 k-points): 8 s on 16 vCPUs (AMD EPYC).", "BoltzTraP2, band interpolation and Boltzmann transport, 3 runs (5 atoms, 6 bands): from 11 s (143 irreducible k-points) to 15 s (860 irreducible k-points) on 4 vCPUs (AMD EPYC), summing to 37 s.", "Together these used 8.4 vCPU-minutes."]}}